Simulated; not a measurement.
{"formula": "Fr2KU2Si4O14", "space_group": "Cmmm", "property": "band gap", "method": {"name": "HSE06, without phonons or spin–orbit coupling", "program": "dft", "known_error": "We have no test on such magnets, and in our tests on four magnetic dioxides of actinides HSE06 missed the measured gap by 0.3 eV on average."}, "notes": ["Whether the gap is direct is judged in the zone of the magnetic cell, which is twice as large as the crystal's primitive cell and folds its bands.", "HSE06 with spin–orbit coupling isn't set up here for magnets.", "Spin–orbit coupling, which is left out, splits a partly filled f shell, and may change this gap markedly.", "The remaining notes are on the crystal's structure and ground state.", "Nearly all the compounds of Fr from which the hull is built are copies of like elements' compounds, so a missing competing phase is likelier than usual.", "The ground state's moments on uranium are the spins alone, without the orbital moments that spin–orbit coupling brings. The real moments on uranium, and their order, may be quite different, or they may vanish.", "r²SCAN+U can choose the wrong magnetic order, or give one to a crystal that really has none."], "caution": "Some of these results are doubtful; see the notes after them.", "values": {"band_gap_eV": 1.2, "gap_type": "direct", "least_direct_gap_eV": 1.2, "band_gap_with_spin_orbit_eV": null, "sizes_of_the_largest_moments_within_atomic_spheres_μB": {"U": 1.58}}, "structure": {"cell": {"a": 8.527, "b": 11.776, "c": 7.63}, "sites": [["Fr", "4i", 0, 0.2797, 0], ["K", "2c", 0.5, 0, 0.5], ["U", "4f", 0.25, 0.25, 0.5], ["Si", "8o", 0.1902, 0, 0.2056], ["O", "4g", 0.248, 0, 0], ["O", "4j", 0, 0.2547, 0.5], ["O", "4k", 0, 0, 0.2037], ["O", "16r", 0.2419, 0.3863, 0.2946]], "relaxed_in": "r²SCAN+U (U = 1 eV on uranium)", "starting_structure": "a guess, made by putting other elements into another crystal's structure, with its cell estimated from like compounds, by learned potentials and a fit to DFT's volumes"}, "ground_state": {"method": "r²SCAN+U", "program": "dft", "energy_above_hull_meV_per_atom": 0, "band_gap_eV": 0.0, "band_gap_with_spin_orbit_eV": 0.0, "magnetic_order": "antiferromagnetic"}, "notes_on_the_results": {"notes": ["HSE06's state is the lower of two that were found with the d or f orbitals filled differently, by 6 meV per atom.", "The structure was relaxed as a metal's, since r²SCAN+U leaves it no gap.", "The remaining notes are on the crystal's structure and ground state.", "The crystal comes out as a metal with its U, which suits insulators: a U favours moments, and an order of charges or orbitals that would open a gap can be missed."]}, "run_times": {"this_property": ["HSE06 single point with band energies, 3 runs (46 atoms, 6 k-points, spin-polarised): from 25 min (bands at 3 k-points) to 31 min (bands at 7 k-points) on 32 vCPUs (Intel Xeon), summing to 84 min.", "PBEsol+U single point, with its SCF unconverged (46 atoms, 4 k-points, spin-polarised): 2.6 min on 4 vCPUs (Intel Xeon).", "PBEsol+U single point, 2 runs (46 atoms, 4 k-points, spin-polarised): 42 s to 6.6 min each on 4 vCPUs (Intel Xeon).", "PBEsol+U search for the lowest filling of the orbitals (46 atoms, 4 k-points, spin-polarised, light settings): 24 min on 4 vCPUs (Intel Xeon).", "Together these used 47 vCPU-hours."]}}